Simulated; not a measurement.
{"formula": "MnCr2S4", "space_group": "Fd-3m", "property": "surface energy and band edges", "of": {"face": "(1 0 0)", "terminations": ["Mn, with 2 S at 1.15 Å beneath it as cut", "2 S, with 2 Cr at 0.12 Å beneath it as cut"]}, "method": {"name": "r²SCAN on a slab", "program": "dft"}, "notes": ["The cut breaks 7.8 Cr–S (2.42 Å) and 3.9 Mn–S (2.38 Å) bonds per nm², for the two new faces together.", "The slab's two sides differ, so its energy and stress are their means, and any pair of numbers is in the order of the terminations.", "The slab is bare and stoichiometric. A learned potential (PET-OMat) chose its cut.", "The remaining notes are on the crystal's structure and ground state.", "r²SCAN can choose the wrong magnetic order, or give one to a crystal that really has none."], "caution": "Some of these results are doubtful; see the notes after them.", "values": {"mean_surface_energy_J_per_m2": null, "ionisation_energy_eV": null, "electron_affinity_eV": null}, "structure": {"origin_choice": 2, "cell": {"a": 10.104}, "sites": [["Mn", "8a", 0.125, 0.125, 0.125], ["Cr", "16d", 0.5, 0.5, 0.5], ["S", "32e", 0.2612, 0.2612, 0.2612]], "relaxed_in": "r²SCAN", "starting_structure": "a measured one from the Crystallography Open Database", "slab": {"atoms": 56, "thickness_A": 20.2, "surface_cell": {"a": 7.14, "b": 7.14, "gamma": 90.0}}}, "ground_state": {"method": "r²SCAN", "program": "dft", "energy_above_hull_meV_per_atom": 0, "magnetic_order": "ferrimagnetic"}, "notes_on_the_results": {"notes": ["As cut, the slab has an electric field inside, from a polar cut or from charge that passes between its sides, and it wasn't relaxed. Another termination of this face needn't have one. Such a field tilts a slab's levels, and makes its energy depend on its thickness. So its figures are unreliable, and none is given as a value.", "The remaining notes are on the crystal's structure and ground state.", "Without a U, the gap in r²SCAN of a compound with moments on an open d shell can be several times too narrow."], "on_the_method": {"known_error": "None applies, since it gives no value."}}, "run_times": {"this_property": ["The learned potential PET-OMat, first guess at the structure, which DFT may not use (14 atoms): 7 s on 4 vCPUs (Intel Xeon).", "The learned potential PET-OMat, screening and relaxations of candidate slabs, 4 runs: from 1.8 min (at most 96 atoms, 1 face) to 5.6 min (at most 96 atoms, 7 faces) on 16 vCPUs (AMD EPYC), summing to 13 min.", "r²SCAN single point, 24 runs (spin-polarised): from 26 s (42 atoms, 9 k-points, cell with vacuum) to 8.1 min (70 atoms, 48 k-points, cell with vacuum) on 16 vCPUs (AMD EPYC), summing to 64 min.", "r²SCAN single point, 5 runs (spin-polarised): from 22 s (14 atoms, 45 k-points) to 68 s (14 atoms, 120 k-points) on 4 vCPUs (AMD EPYC), summing to 3.4 min.", "r²SCAN single point (84 atoms, 40 k-points, spin-polarised, cell with vacuum): 4.7 min on 32 vCPUs (AMD EPYC).", "r²SCAN relaxation in a fixed cell, 10 runs (spin-polarised, cell with vacuum): from 63 s (42 atoms, 6 k-points, 5 steps) to 8.9 min (84 atoms, 18 k-points, 7 steps) on 16 vCPUs (AMD EPYC), summing to 41 min.", "r²SCAN single point with band energies, 2 runs (bands at 14 k-points, spin-polarised, cell with vacuum): 3.7 min (70 atoms, 12 k-points) and 11 min (112 atoms, 8 k-points) on 16 vCPUs (AMD EPYC).", "r²SCAN single point with band energies (14 atoms, 3×3×3 k-mesh, bands at 1 k-point, spin-polarised): 8 s on 4 vCPUs (AMD EPYC).", "HSE06 single point with band energies (14 atoms, 3×3×3 k-mesh, bands at 3 k-points, spin-polarised): 69 s on 16 vCPUs (AMD EPYC).", "HSE06 single point, 2 runs (6 k-points, spin-polarised, cell with vacuum): 1.8 h (56 atoms) and 4.6 h (84 atoms) on 32 vCPUs.", "HSE06 single point, 2 runs (42 atoms, 6 k-points, spin-polarised, cell with vacuum): 68 to 76 min each on 16 vCPUs (AMD EPYC).", "Together these used 282 vCPU-hours.", "These runs were for 6 cuts of its faces together."]}}